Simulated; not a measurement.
{"property": "XPS core-level shifts at a defect", "host": "hexagonal La₂O₃", "formula": "La2O3", "space_group": "P-3m1", "defect": "Zn on a site of La", "symbol": "Zn_La(-1)", "charge": -1, "series": ["Core-level shifts of the host's atoms around a guest on a site of La in hexagonal La₂O₃"], "method": "Every value is calculated by DFT, and not measured, in the plane-wave PAW program VASP 6.6.1. The cell has 120 sites, on a lattice from r²SCAN in our DFT code, with one mean-value k-point, a cutoff of 410 eV, a finer grid for the density than usual and the PAW files La, O and Zn. The start is the lowest state of this charge in an earlier search of many sites, shapes and spins, in r²SCAN and HSE06. Its relaxation is in the meta-GGA r²SCAN, as a closed shell. That state's bonds, charges and core levels are used to choose at most three atoms, within 5.5 Å of the defect. On that structure, r²SCAN, the screened hybrid HSE06 and the GGA PBEsol give each one's binding energy as the difference of two total energies (ΔSCF), without and with a whole core hole. Its electron leaves the cell, the valence electrons relax, and the atoms and the other core electrons are held. The hole has no spin, and there is no spin–orbit coupling. Such an energy holds a constant of the PAW file, so only its shift is given, from a reference in the same supercell. Our own code aligns each cell with the perfect one by its far atoms' core levels, and takes out the potential of a charged defect's images, as Kumagai and Oba's point charges (Phys. Rev. B 89, 195205) in the crystal's calculated static permittivity. Bader charges are from critic2, with the smooth valence density summed in the whole density's basins, so they can differ from all-electron ones. The warm-ups start from neutral atoms' density, which in a charged cell draws a harmless warning from VASP's mixer (BRMIX).", "definitions": "A positive shift is to a higher binding energy. It's that between two peaks of one sample, with one Fermi level, in the limit of few defects. A defect that moves the Fermi level also moves all the peaks together, which isn't counted. A charged defect's own potential is counted, with no screening by free carriers or by a nearby defect of the other sign. The initial-state part is from the Kohn–Sham core level in the ground state, and the screening part is the rest, which is negative where the electrons screen the hole better than at the reference. The final state is the one that an SCF with a closed shell reached, and there are no satellites, widths or intensities. Few atoms lie beside a dilute defect, so a shift doesn't show that its peak could be seen. A small v is a vacancy.", "lab_check": "This method missed its lab check, whose mark was a mean miss of 25%. On 36 shifts of a host's atom with one or two known bonds changed, r²SCAN's mean miss was 0.63 eV, or 56% of the measured shifts' mean size (59% in HSE06 and 52% in PBEsol). Of the 34 that were measured at 0.3 eV or more, it gave 33 the right sign and 1 almost no shift, but it gave the smaller shift of Si–H in silicon the wrong sign. All are lines of O, C, Si, Ge or As, so no metal's line was checked, and none was measured at a lone defect in a bulk crystal. They are of the same bond at a surface, at an interface or in a film, where its strain, screening and charge differ. Our shift was too large in 13 of the 14 where our defect was charged (mostly O–H), and too small in 15 of the 22 where it was neutral. On 6 shifts between two forms of a guest, mostly in heavily doped or implanted samples, r²SCAN's mean miss was 2.55 eV (89%), with every sign right. Most of that miss is from two shifts in SiO₂ between forms of opposite charge, which it made about 2.5 times too large.", "known_error": "In our tests in r²SCAN, a cell about twice as large moved 35 shifts at 16 charged defects by a mean 0.02 eV (1.5% of their mean size) and at most 0.08, and 12 shifts at 6 neutral ones by a mean 0.04 eV (6%) and at most 0.15, at a deep defect in silicon. A cutoff of 600 eV with harder PAW files for the light elements moved 20 shifts by a mean 0.01 eV (0.7%). Like atoms' core levels in the perfect cells differ by up to 0.04 eV, and mostly by under 0.01, so a shift of under 0.1 eV means little. Searching 47 defects again, with three times the random moves, found a state that was over 0.1 eV lower at 5 of their 154 stable charges (3%), all in oxides.", "notes": ["Zn's own line isn't given, as this defect is the reference for Zn's other forms in this crystal."], "lines": [{"line": "O 1s", "atom": "O5", "which": "the O whose bonds the defect changes most, or one of several such, which is on or near a site of its own, 2.1 Å from the nearest part of the defect", "neighbours_in_r²SCAN": "1 Zn at 2.14 Å and 4 La at 2.32 to 3.22 Å", "Bader_charge_in_r²SCAN_e": -1.36, "against": "the line of O on the same kind of site in the perfect crystal", "shift_eV": {"r²SCAN": 0.01, "HSE06": 0.0, "PBEsol": 0.0}, "shift_from_the_mean_line_of_all_its_sites_eV": {"r²SCAN": 0.15, "HSE06": 0.14, "PBEsol": 0.13}, "agreement_between_methods": "The three methods agree that it's within 0.1 eV of zero. They span 0.01 eV.", "parts_in_r²SCAN_eV": {"initial_state": -0.06, "screening": 0.07}, "alignment_and_images_included_in_r²SCAN_eV": -0.27, "reference_sites_in_r²SCAN": [{"share": 0.33, "neighbours": "6 La at 2.73 Å", "Bader_charge_e": -1.44, "shift_from_the_mean_eV": -0.27}, {"is_this_atom's": true, "share": 0.67, "neighbours": "4 La at 2.37 to 2.45 Å", "Bader_charge_e": -1.37, "shift_from_the_mean_eV": 0.13}]}, {"line": "O 1s", "atom": "O11", "which": "of the O at and around the defect, the one with the largest initial-state shift, which is on or near a site of its own, 3.5 Å from the nearest part of the defect", "neighbours_in_r²SCAN": "5 La at 2.42 to 2.81 Å", "Bader_charge_in_r²SCAN_e": -1.42, "against": "the line of O on the same kind of site in the perfect crystal", "shift_eV": {"r²SCAN": -0.34, "HSE06": -0.36, "PBEsol": -0.33}, "shift_from_the_mean_line_of_all_its_sites_eV": {"r²SCAN": -0.6, "HSE06": -0.62, "PBEsol": -0.59}, "agreement_between_methods": "The three methods agree on the sign. They span 0.03 eV, or 9% of their mean size.", "parts_in_r²SCAN_eV": {"initial_state": -0.4, "screening": 0.06}, "alignment_and_images_included_in_r²SCAN_eV": -0.27, "reference_sites_in_r²SCAN": [{"is_this_atom's": true, "share": 0.33, "neighbours": "6 La at 2.73 Å", "Bader_charge_e": -1.44, "shift_from_the_mean_eV": -0.27}, {"share": 0.67, "neighbours": "4 La at 2.37 to 2.45 Å", "Bader_charge_e": -1.37, "shift_from_the_mean_eV": 0.13}]}], "structure_in_r²SCAN": {"shape": "One Zn lies 0.76 Å from a 7-fold site of La, with 4 O at 1.99 to 2.14 Å.", "largest_force_eV_per_Å": 0.03, "triplet_above_the_closed_shell_at_this_structure_and_k_point_eV": 4.29, "nearest_and_most_shifted_atoms": {"columns": "atom, x, y and z (Å from the defect's middle), Bader charge (e), and initial-state shift (eV; La 3d and O 1s) from its own site in the perfect crystal, or for one of the defect's own atoms from its reference", "rows": ["Zn1 0.000 0.000 0.000 +1.26 –", "O2 0.004 -1.988 0.061 -1.36 +0.03", "O3 -1.721 0.997 0.065 -1.36 +0.04", "O4 1.726 0.996 0.065 -1.36 +0.04", "O5 0.003 0.009 -2.143 -1.36 -0.06", "La6 0.003 -2.294 -2.433 +2.08 -0.12", "La7 -1.999 1.149 -2.426 +2.08 -0.14", "La8 2.003 1.148 -2.425 +2.08 -0.14", "O9 -2.228 -1.296 2.360 -1.42 -0.39", "O10 2.234 -1.295 2.362 -1.42 -0.39", "O11 0.003 2.610 2.344 -1.42 -0.40", "La12 -3.822 -0.027 0.749 +2.10 -0.03", "La13 3.826 -0.027 0.749 +2.10 -0.03", "La14 -1.887 3.331 0.739 +2.10 -0.03", "La15 1.892 3.331 0.739 +2.10 -0.04", "La16 -1.927 -3.315 0.741 +2.10 -0.04", "O17 0.003 4.578 0.039 -1.37 -0.13", "O18 -2.098 -1.202 -3.921 -1.44 -0.15", "O19 2.104 -1.203 -3.921 -1.44 -0.15"]}, "primitive_cell_Å": ["3.9352 0.0000 0.0000", "-1.9676 3.4080 0.0000", "0.0000 0.0000 6.1270"], "supercell_matrix": [[2, 4, 0], [2, -2, 0], [-1, -2, -2]], "nearest_image_Å": 13.6}, "run_times": ["r²SCAN relaxation in VASP, with core levels and a triplet's single point (120 atoms): 2,511 s on 16 vCPUs (AMD EPYC).", "r²SCAN relaxation of the perfect cell in VASP, with core levels (120 atoms): 924 s on 16 vCPUs (AMD EPYC).", "r²SCAN single point in VASP, for Bader charges, with no result: 3,294 s on 16 vCPUs (AMD EPYC).", "r²SCAN single point in VASP, and its Bader charges in critic2 (120 atoms): 334 s on 32 vCPUs (AMD EPYC).", "r²SCAN single point in VASP, and its Bader charges in critic2 (120 atoms): 649 s on 16 vCPUs (AMD EPYC).", "r²SCAN single points without a core hole and with each, in VASP, from a semilocal warm-up (120 atoms): 2,777 s on 32 vCPUs (AMD EPYC).", "r²SCAN single points without a core hole and with each, in VASP, from a semilocal warm-up (120 atoms): 2,287 s on 16 vCPUs (AMD EPYC).", "HSE06 single point without a core hole, in VASP, from a semilocal warm-up, 2 runs (120 atoms): 1,922 to 2,369 s each on 16 vCPUs (AMD EPYC).", "HSE06 single point with a core hole, in VASP, from a semilocal warm-up, 4 runs (120 atoms): 1,805 to 2,055 s each on 16 vCPUs (AMD EPYC).", "PBEsol single points without a core hole and with each, in VASP, from a semilocal warm-up (120 atoms): 472 s on 32 vCPUs (AMD EPYC).", "PBEsol single point without a core hole, in VASP, from a semilocal warm-up (120 atoms): 240 s on 16 vCPUs (AMD EPYC).", "PBEsol single points without a core hole and with each, in VASP, from a semilocal warm-up (120 atoms): 1,022 s on 16 vCPUs (AMD EPYC)."]}